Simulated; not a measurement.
{"subject": "Segregation of Cu in place of Rh to the Σ3 (112)[1-10] symmetric tilt boundary of RhAl (CsCl type)", "series": ["Guests in place of Rh at the Σ3 (112)[1-10] symmetric tilt boundary of RhAl (CsCl type), in which the guest changes", "Cu in place of Rh at the grain boundaries of RhAl (CsCl type), in which the boundary changes"], "method": "Plane-wave PAW r²SCAN, at a cutoff of 450 eV, with no spin–orbit coupling, zero-point energy or entropy. The periodic cell has 192 sites and one guest for every 0.87 nm² of the boundary, 9.9 Å from its images. Its size is fixed, and its second boundary, whose atoms are held, is 14.8 Å away. The learned potential PET-MAD proposed forms at the boundary from 30 starts. r²SCAN relaxed 3 of those forms, mostly the likeliest to be lowest. The perfect crystal, in a cell of 128 sites, was searched likewise. Throughout, the perfect crystal included, the guest replaces one Rh atom. It may prefer another sort of site, which isn't compared here. A guest beside a vacancy wasn't tried, and a large one may lie lower there. Relaxations ran to 0.015 eV/Å, looser than the program's default, on 4 k-points with a Gaussian smearing of 0.25 eV. Each energy is a single point on 22 k-points, at a smearing of 0.15 eV, with a search for lower electronic states, extrapolated to no smearing. In those the program solves a few k-points and interpolates to the rest, which isn't its default, and the search's trials take a coarser mesh. The other cells' meshes are about as dense. The other methods are such single points on r²SCAN's lowest structures, scaled to their own volume of RhAl: PBEsol (360 eV, lengths × 0.9977) and RPBE (360 eV, lengths × 1.0142). Neighbours are an element's atoms up to 1.25 times as far as its nearest. A segregation energy is a form's energy less that of the guest's lowest form in the perfect crystal, so a negative one means that the boundary binds it. Whether the guest would dissolve or precipitate isn't tested.", "known_errors": "In our tests on 6 cases in conducting compounds, twice the area moved the lowest segregation energy by 0.03 eV on average (3% of the mean size, and at most 0.05 eV), and the change in the work of separation by 0.02 eV on average (2% of the mean size, and at most 0.03 eV). Harder searches on other potentials found a form over 0.05 eV lower, in the bulk or at the boundary, in 1 of 20 random cases, and on the faces in 1 of 20. The wider cells were of NiAl, RuAl and TiN, the searches were in those, ZrN and TaN, and neither had a silicide or an antisite.", "lab_check": "Too few measurements could be compared to pass or fail our segregation energies in conducting compounds. Against the only one, a loosely measured free energy in NiAl, r²SCAN bound the guest too strongly, by 438% of the measured size.", "clean_boundary": {"method": "r²SCAN", "crystal": "CsCl type", "sigma": 3, "disorientation_deg": 60.0, "energy_J_m2": 0.646, "excess_volume_A": 0.18, "work_of_separation_J_m2": 3.93, "roomiest_hole_radius_A": 1.9, "roomiest_hole_radius_in_the_bulk_A": 1.67, "repeat_in_coincidence_cells": 1, "found_by": "A search of 1,212 trials on interatomic potentials, ranked by the learned PET-MAD, varied the grains' slide, the boundary's number of atoms and its repeat, at the crystal's composition. r²SCAN relaxed the lowest candidates, and this is the lowest of those that ended soundly, or the simplest that ties with it."}, "in_the_perfect_crystal": [{"form": "in place of Rh", "r²SCAN": {"site_without_the_guest": {"neighbours": "8 Al at a mean 2.58 Å and 6 Rh at a mean 2.98 Å", "Voronoi_volume_A3": 13.2}, "guest_to_neighbours_A": {"Al": [2.56, 2.56, 2.56, 2.56, 2.56, 2.56, 2.56, 2.56], "Rh": [2.98, 2.98, 2.98, 2.98, 2.98, 2.98]}, "guest_Voronoi_volume_A3": 13.0, "largest_move_of_the_host_A": 0.02, "guest_Bader_charge_e": -0.9}}], "at_the_boundary": [{"form": "in place of Rh, 1.4 Å from the plane", "such_places_per_nm2": 9.2, "r²SCAN": {"site_without_the_guest": {"neighbours": "7 Al at a mean 2.58 Å and 6 Rh at a mean 2.95 Å", "Voronoi_volume_A3": 13.7}, "guest_to_neighbours_A": {"Al": [2.52, 2.55, 2.56, 2.59, 2.6, 2.65, 2.65], "Rh": [2.65, 2.91, 2.91, 2.96, 3.07, 3.07]}, "guest_Voronoi_volume_A3": 13.7, "largest_move_of_the_host_A": 0.06, "guest_Bader_charge_e": -0.75, "segregation_energy_eV": -0.75}}, {"form": "in place of Rh, on the plane (the roomiest site)", "such_places_per_nm2": 4.6, "r²SCAN": {"site_without_the_guest": {"neighbours": "8 Al at a mean 2.62 Å and 6 Rh at a mean 3.04 Å", "Voronoi_volume_A3": 14.0}, "guest_to_neighbours_A": {"Al": [2.55, 2.64, 2.64, 2.65, 2.7, 2.7, 2.7, 2.7], "Rh": [2.97, 2.97, 2.97, 2.98, 3.04, 3.04]}, "guest_Voronoi_volume_A3": 14.2, "largest_move_of_the_host_A": 0.05, "guest_Bader_charge_e": -0.75, "segregation_energy_eV": -0.16}}, {"form": "in place of Rh, 2.5 Å from the plane (the tightest site)", "such_places_per_nm2": 9.2, "r²SCAN": {"site_without_the_guest": {"neighbours": "8 Al at a mean 2.58 Å and 6 Rh at a mean 2.98 Å", "Voronoi_volume_A3": 13.3}, "guest_to_neighbours_A": {"Al": [2.55, 2.55, 2.58, 2.59, 2.6, 2.6, 2.61, 2.63], "Rh": [2.9, 2.91, 2.99, 3.0, 3.03, 3.03]}, "guest_Voronoi_volume_A3": 13.3, "largest_move_of_the_host_A": 0.03, "guest_Bader_charge_e": -0.79, "segregation_energy_eV": -0.09}}], "lowest_form": {"segregation_energy_eV": {"r²SCAN": -0.75, "PBEsol": -0.71, "RPBE": -0.68}, "agreement": "The methods agree on the sign. In r²SCAN, PBEsol and RPBE the boundary binds the guest. They span 0.07 eV, or 9% of the largest."}, "cohesion": {"method": "The cell is parted at the weakest cut that was found for the clean boundary (others may be as weak) by 13 Å of vacuum, with a dipole correction, and relaxed. The change in the work of separation is the guest's energy on the faces less that in its lowest form at the boundary (Rice and Wang's measure), so a positive one strengthens it and a negative one embrittles it. This is ideal brittle parting, with no plasticity, and it matters only as far as the guest gathers there. r²SCAN relaxed 3 of the potential's forms on the faces.", "lab_check": "Too few measurements could be compared to pass or fail our changes to cohesion in conducting compounds. r²SCAN had the right sign for 0 of 2 guests that mechanical tests find to strengthen NiAl's boundaries, or for 2 of 2 with the guest left where the cut finds it. No other compound was checked.", "with_the_guest_in_its_lowest_form_on_or_just_under_either_face": {"form": "in place of Rh, 0.1 Å beneath the outermost plane of a face that ends in Al and Rh", "r²SCAN": {"site_without_the_guest": {"neighbours": "5 Al at a mean 2.50 Å and 3 Rh at a mean 2.93 Å"}, "guest_to_neighbours_A": {"Al": [2.41, 2.5, 2.5, 2.51, 2.78], "Rh": [2.78, 2.78, 2.85]}, "largest_move_of_the_host_A": 0.09, "guest_Bader_charge_e": -0.88, "change_in_work_function_eV": -0.02, "segregation_energy_eV": -1.25}, "change_in_work_of_separation_eV_per_guest": {"r²SCAN": -0.5, "PBEsol": -0.57, "RPBE": -0.43}, "at_this_coverage": {"r²SCAN": {"J_m2": -0.09, "percent_of_the_clean_work": -2.3}}, "agreement": "The methods agree on the sign. In r²SCAN, PBEsol and RPBE it lowers the work of separation of the boundary. They span 0.14 eV, or 25% of the largest."}, "with_the_guest_left_where_that_cut_finds_it": "the same form"}, "structure": {"about": "The lowest form at the boundary, relaxed in r²SCAN, in Å, from the guest outwards. The boundary is normal to z.", "cell": [[8.425, 5.159, 0.0], [-8.425, 5.159, 0.0], [0.0, 0.0, 29.547]], "atoms": "Cu 0.00 0.00 0.00; Al 0.00 -0.82 -2.38; Al 2.11 0.90 -1.13; Al -2.11 0.90 -1.13; Al 0.00 2.59 0.02; Al 0.00 -2.60 0.00; Al -2.13 -0.83 1.35; Al 2.13 -0.83 1.35; Rh 0.00 0.04 2.65; Rh 2.08 -1.68 -1.15; Rh -2.08 -1.68 -1.15; Rh 0.00 1.75 -2.39; Rh -2.13 1.76 1.34; Rh 2.13 1.76 1.34; Al 0.00 -2.55 2.68; Al 0.00 2.60 2.68; Rh 2.10 0.04 -3.60; Rh -2.10 0.04 -3.60; Rh 0.00 -3.39 -2.43; Rh -4.21 0.03 -0.03; Rh 4.21 0.03 -0.04; Rh 2.10 3.46 -1.16; Rh -2.11 3.46 -1.16; Rh -2.10 -3.42 1.35; Rh 2.10 -3.42 1.35; Al 2.10 0.92 3.81; Al -2.10 0.92 3.81; Rh 2.10 -1.67 3.85; Rh -2.11 -1.67 3.85; Al 2.11 -2.53 -3.59; Al -2.11 -2.53 -3.60; Al 4.21 -0.82 -2.38; Al 0.00 0.91 -4.82; Al -4.21 -0.82 -2.38; Al 2.10 2.63 -3.59; Al 4.20 -2.56 0.00; Al -4.20 -2.56 0.00; Al -2.11 2.63 -3.59; Al 0.00 4.34 -2.38; Rh 4.22 0.05 2.72; Rh -4.22 0.05 2.72; Al 0.00 -0.79 5.05; Rh 0.00 -1.67 -4.83; Rh 0.00 -5.14 -0.03; Rh 4.21 1.76 -2.43; Rh -4.21 1.76 -2.43; Rh 0.00 1.78 5.11; Al 4.21 -2.55 2.68; Al -4.21 -2.55 2.68; Rh 2.10 3.48 3.86; Rh -2.11 3.48 3.86; Rh 0.00 -5.11 2.72; Rh 0.00 3.49 -4.82; Rh 0.00 -3.37 5.12; Al 0.00 -4.25 -4.83; Al 2.10 -0.80 -6.04; Al -2.11 -0.80 -6.04; Al 4.21 0.91 -4.83; Al -4.21 0.91 -4.83; Al 6.31 0.90 -1.13; Al -6.32 0.90 -1.13; Al -6.31 -0.83 1.35; Al 6.32 -0.83 1.35; Rh 4.21 -1.66 -4.83; Rh -4.22 -1.66 -4.83; Rh 2.10 0.07 6.29; Rh 2.10 1.78 -6.03; Rh -2.11 0.07 6.29; Rh -2.11 1.78 -6.04; Al 4.21 -0.80 5.07; Al -4.22 -0.80 5.07; Al 0.00 4.36 5.07; Rh 4.21 1.79 5.12; Rh -4.22 1.79 5.12; Al 2.10 -2.51 6.29; Al -2.11 -2.51 6.29; Al 2.10 2.65 6.29; Al -2.11 2.65 6.29; Rh 2.10 -3.38 -6.04; Rh -2.11 -3.38 -6.04; Rh -0.01 0.06 -7.25; Rh 6.32 0.05 -3.61; Rh -6.32 0.04 -3.61; Al 6.32 0.92 3.83; Al -6.32 0.92 3.83; Al 0.00 0.93 7.51; Al -0.01 -2.51 -7.25; Rh 0.00 -1.64 7.51; Al -0.01 2.64 -7.25; Rh 0.00 3.51 7.52; Rh 4.21 0.06 -7.25; Rh -4.22 0.06 -7.25; Al 0.00 -4.23 7.52; Al 4.21 0.93 7.52; Al -4.22 0.93 7.51; Al 4.21 -2.51 -7.25; Al -4.22 -2.51 -7.25; Rh 4.21 -1.64 7.52; Al 6.31 -0.80 -6.04; Rh -4.22 -1.64 7.52; Al -6.32 -0.80 -6.04; Al 2.10 0.93 -8.48; Al -2.11 0.93 -8.48; Rh -0.01 -5.10 -7.25; Rh 2.10 -1.65 -8.47; Rh -2.11 -1.65 -8.47; Rh 6.32 0.07 6.30; Rh -6.32 0.07 6.30; Al 2.10 -0.79 8.73; Al -2.11 -0.79 8.73; Rh 2.10 1.79 8.73; Rh -2.11 1.79 8.73; Rh 2.10 3.51 -8.47; Rh -2.11 3.51 -8.47; Rh 2.10 -3.37 8.73; Rh -2.11 -3.37 8.73; Al -0.01 -0.78 -9.70; Rh -0.01 1.79 -9.65; Rh -0.01 0.07 9.94; Rh -0.01 -3.37 -9.65; Al -0.01 -2.50 9.94; Al -0.01 2.66 9.94; Al 4.21 -0.78 -9.70; Al -4.22 -0.78 -9.70; Al 6.31 0.93 -8.48; Al -6.33 0.93 -8.48; Al -0.01 4.38 -9.70; Rh 4.20 1.79 -9.65; Rh -4.22 1.79 -9.65; Rh 4.21 0.07 9.94; Rh -4.22 0.07 9.94; Al 6.31 -0.79 8.73; Al -6.32 -0.79 8.73; Al 4.21 -2.50 9.94; Al -4.22 -2.50 9.94; Rh 2.10 0.10 -10.92; Rh -2.11 0.10 -10.92; Rh -0.01 -5.09 9.94; Al 2.10 0.94 11.17; Al -2.11 0.94 11.17; Al 2.10 -2.50 -10.95; Al -2.11 -2.50 -10.95; Al 2.10 2.66 -10.95; Al -2.11 2.66 -10.95; Rh 2.10 -1.64 11.16; Rh -2.11 -1.64 11.16; Rh 2.10 3.52 11.16; Rh -2.11 3.52 11.16; Al -0.01 0.97 -12.09; Rh -0.01 -1.63 -12.05; Al -0.01 -0.78 12.39; Rh -0.01 1.80 12.34; Rh -0.01 3.53 -12.05; Rh 6.31 0.10 -10.92; Rh -6.33 0.10 -10.92; Rh -0.01 -3.36 12.34; Al -0.01 -4.19 -12.09; Al 4.20 0.97 -12.09; Al -4.22 0.97 -12.09; Al 6.31 0.94 11.17; Rh 4.20 -1.63 -12.05; Al -6.33 0.94 11.17; Rh -4.22 -1.63 -12.05; Al 4.21 -0.78 12.39; Al -4.22 -0.78 12.39; Al -0.01 4.38 12.39; Rh 4.20 1.80 12.34; Rh -4.22 1.80 12.34; Al 2.10 -0.75 -13.43; Al -2.12 -0.75 -13.43; Rh 2.10 1.83 -13.43; Rh -2.12 1.83 -13.43; Rh 2.10 0.10 13.61; Rh -2.11 0.10 13.61; Rh 2.10 -3.32 -13.43; Rh -2.12 -3.32 -13.43; Al 2.10 -2.49 13.64; Al -2.11 -2.49 13.64; Al 2.10 2.67 13.64; Al -2.11 2.67 13.64; Al -0.01 0.97 -14.77; Rh -0.01 -1.63 14.74; Al 6.31 -0.75 -13.43; Al -6.33 -0.75 -13.43; Rh 6.31 0.10 13.61; Rh -6.33 0.10 13.61; Rh -0.01 3.53 14.74; Al -0.01 -4.19 -14.77; Al 4.20 0.97 -14.77; Al -4.22 0.97 -14.77; Rh 4.20 -1.63 14.74; Rh -4.22 -1.63 14.74"}, "run_times": ["relaxations with the learned potential PET-MAD, which propose the guest's sites, 3 runs (128 to 192 atoms): 62 to 130 s each on 16 vCPUs (AMD EPYC, Intel Xeon).", "r²SCAN relaxation, 7 runs (128 to 192 atoms): 104 to 629 s each on 8 vCPUs (AMD EPYC, Intel Xeon).", "r²SCAN single point, with a search for lower electronic states, in the DFT code (128 atoms): 32 s on one H100.", "r²SCAN single point, with a search for lower electronic states, in the DFT code, 3 runs (128 to 192 atoms): 276 to 972 s each on 16 vCPUs (AMD EPYC, Intel Xeon).", "PBEsol stresses of the perfect crystal, for its lattice, in the DFT code (2 atoms): 10 s on 16 vCPUs (AMD EPYC).", "PBEsol single point, with a search for lower electronic states, in the DFT code, 2 runs (128 to 192 atoms): 73 to 615 s each on 16 vCPUs (AMD EPYC, Intel Xeon).", "PBEsol single point, with a search for lower electronic states, in the DFT code, 3 runs (128 to 192 atoms): 21 to 28 s each on one H100.", "RPBE stresses of the perfect crystal, for its lattice, in the DFT code (2 atoms): 8 s on 16 vCPUs (AMD EPYC).", "RPBE single point, with a search for lower electronic states, in the DFT code, 2 runs (128 to 192 atoms): 61 to 470 s each on 16 vCPUs (AMD EPYC, Intel Xeon).", "RPBE single point, with a search for lower electronic states, in the DFT code, 3 runs (128 to 192 atoms): 17 to 34 s each on one H200.", "r²SCAN single point, with a search for lower electronic states, in the DFT code, 4 runs (192 atoms): 42 to 80 s each on one H200.", "r²SCAN relaxation (192 atoms): 16 s on one H100.", "r²SCAN relaxation, 3 runs (192 atoms): 236 to 281 s each on 16 vCPUs (AMD EPYC).", "r²SCAN relaxation (192 atoms): 19 s on one H200.", "PBEsol single point, with a search for lower electronic states, in the DFT code (192 atoms): 28 s on one H200.", "RPBE single point, with a search for lower electronic states, in the DFT code (192 atoms): 38 s on one H100."]}